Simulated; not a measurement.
{"step": "NH2* → NH* + H*", "face": "NiSi(111)", "about": "Part of a network of reactions for the thermal atomic layer deposition of NiSi on itself. The slab was cut from the crystal at rev-vdW-DF2's lattice (a = 5.156, b = 3.364, c = 5.600 Å), and is 8.2 Å thick, with its lowest 57% of atoms held and Ni and Si outermost. In rev-vdW-DF2 it had the lowest surface energy, by only 1 to 3%, of 39 endings of 9 low-index faces that aren't polar, each in its smallest cell, at chemical potentials midway between those of the film's equilibria with its two neighbouring solids. In rev-vdW-DF2's tests of this slab with Cl, CO and an adatom, a finer k-mesh than the energies' moved an energy of adsorption by up to 0.01 eV (0.8%), a wider cell (where the site was the same) by 0.009 eV (0.7%), and more held layers by 0.03 eV (2.3%), where the percentages are of those energies' mean size.", "method": "Plane-wave PAW DFT in our DFT code. rev-vdW-DF2 made the structures and vibrations, from starts that learned potentials proposed, and r²SCAN+rVV10, optB88-vdW and RPBE are single points on those structures. optB88-vdW is close kin to rev-vdW-DF2, so their agreement shows little, and RPBE has no dispersion, so it binds large fragments too weakly. A star marks what is adsorbed. Each fragment is alone in its cell on a clean face, where a film that grows is crowded and rough. Energies are electronic, with no zero-point energy unless they say so. The slab is Ni42Si48, with its lowest 51 atoms held, in a cell of 1.16 nm² by 22.5 Å, with a dipole correction. Its k-mesh is 2×2 shifted for structures and 3×3 shifted for energies, which are extrapolated from a Gaussian smearing of 0.2 eV. Each energy had a search for lower electronic states. rev-vdW-DF2's also tested for a magnet, and the other methods have spin only where it found one. Wavenumbers are with the slab held still, so by the reduced mass the stretch of a bond to one of its atoms is too low, by up to about half where that atom is much the lighter. Reactants and products are each at their lowest found, and apart, from runs that aren't among those timed here. Atoms count as bonded within 1.22 times the sum of their covalent radii plus 0.1 Å, and hollows of different stacking aren't told apart.", "search": "The learned potential PET-MAD began 18 scans and 40 guesses with the bonds half made, and refined the lowest, which it also tried at 24 other places. Another learned potential climbed from 32 copies of the lowest tops. DFT tried 2 of the lowest paths, and a lower one may exist. Moves between sites and conformers are taken to be faster than the step. One calculator jumped between all these structures, which is the likely cause of any warning on its trajectory's energy.", "known_errors": ["Against 15 barriers of small molecules on Ru, Rh, Ir and NiAl, derived from measurements (three are those of functionals that match molecular beams, one of them RPBE), the mean absolute error was 0.41 eV (46% of the mean size) in rev-vdW-DF2, 0.50 (55%) in r²SCAN+rVV10, 0.35 (39%) in optB88-vdW and 0.16 (18%) in RPBE. On average rev-vdW-DF2 put the 7 from the gas 0.56 eV (77%) too low, the 5 splittings on the surface 0.29 eV (31%) too low and the 3 recombinations 0.28 eV (22%) too high. In rev-vdW-DF2, 29 differences between them of over 0.2 eV (0.87 on average) were 58% off, and 86% had the right sign. So rev-vdW-DF2 missed our pass mark (0.2 eV and 25%, with differences under 50% off and 85% right in sign). RPBE met it. Trends between faces are barely tested. No measured case had a halogen, a precursor or a large ligand, or was on Mo or a silicide.", "A random 162 steps were searched again on PET-MAD alone, about three times as hard and from another seed. In rev-vdW-DF2 its top was over 0.1 eV lower (about 14% of a typical barrier) in 24, and that much higher in 11. Only 10 of the lower ones were converged saddles that lead to the products, and those were at most 0.5 eV lower.", "As a test of the program alone, VASP made r²SCAN+rVV10 single points on the same structures for 1099 steps of smaller fragments without spin. Its barriers differed from our DFT code's by a mean 0.004 eV (0.6% of their mean size), and by at most 0.03."], "outcome": "The top is a saddle that was converged on DFT's forces, with a negative curvature along its mode. DFT relaxations from its two sides gave the structures before and after it. Those could stop at 0.05 eV/Å, so either may be a shelf and no true minimum.", "top_above_the_reactants_eV": {"rev-vdW-DF2": 0.87, "r²SCAN+rVV10": 0.93, "optB88-vdW": 0.92, "RPBE": 1.03, "range": "0.16 eV, 17% of their mean size (0.06 eV without RPBE)"}, "reaction_energy_eV": {"rev-vdW-DF2": -0.21, "r²SCAN+rVV10": -0.29, "optB88-vdW": -0.23, "RPBE": -0.06, "range": "0.23 eV, 116% of their mean size (0.08 eV without RPBE)", "signs": "agree"}, "rates": {"about": "By transition-state theory, at kT/h over the highest in free energy of the top and the two sides, with no tunnelling, diffusion or count of equivalent paths. Where two fragments meet, a constant is per site, and is to be multiplied by both coverages. The adsorbate's atoms vibrate harmonically on a rigid slab, with imaginary modes and those under 50 cm⁻¹ raised to that, which understates the entropy of what is loosely bound.", "°C": [200, 300, 400], "forward": {"rev-vdW-DF2_zero_point_change_to_the_top_eV": -0.13, "rev-vdW-DF2_prefactor_over_the_top_at_300_°C_per_s": "4.5e+11", "log10_rate_constant_per_s": {"rev-vdW-DF2": [3.8, 5.1, 6.0], "r²SCAN+rVV10": [3.2, 4.6, 5.6], "optB88-vdW": [3.3, 4.7, 5.7], "RPBE": [2.1, 3.7, 4.9], "range": [1.7, 1.4, 1.1], "range_without_RPBE": [0.6, 0.5, 0.4]}}, "backward": {"rev-vdW-DF2_zero_point_change_to_the_top_eV": -0.06, "rev-vdW-DF2_prefactor_over_the_top_at_300_°C_per_s": "5.8e+12", "log10_rate_constant_per_s": {"rev-vdW-DF2": [1.9, 3.8, 5.1], "r²SCAN+rVV10": [0.4, 2.6, 4.1], "optB88-vdW": [1.1, 3.2, 4.6], "RPBE": [1.8, 3.7, 5.1], "range": [1.5, 1.2, 1.0], "range_without_RPBE": [1.5, 1.2, 1.0]}}}, "in_rev-vdW-DF2": {"apart": {"NH2*": "N to 1 Si", "H*": "H to 1 Si", "NH*": "N to 2 Si"}, "along_the_path": {"before": {"eV_against_the_top_on_the_structures_mesh": -0.78, "parting_N1–H2_Å": 1.03, "bonded": "N to 2 Si"}, "top": {"eV_against_the_top_on_the_structures_mesh": 0.0, "parting_N1–H2_Å": 1.45, "bonded": "N to 2 Si; H to 1 Si"}, "after": {"eV_against_the_top_on_the_structures_mesh": -1.08, "parting_N1–H2_Å": 2.99, "bonded": "N to 2 Si; H to 1 Si"}}, "at_the_top": {"bonds_to_the_slab_Å": {"N1–Si(s)": [1.82, 1.86], "H2–Si(s)": [1.76]}, "own_bonds_Å": {"N1–H3": 1.03}, "bader_charge_e": -1.27, "bader_charges_e": {"N1": -1.68, "H2": 0.03, "H3": 0.38}, "work_function_eV": {"clean": 4.92, "with_it": 4.62}, "largest_move_of_a_slab_atom_Å": 0.2, "wavenumbers_cm-1": "1445i 338 449 551 717 855 948 1238 3342", "structure_Å": "N1 0.00 0.00 0.92; H2 1.16 0.85 1.15; H3 -0.49 -0.31 1.77; Si(s) -0.90 0.99 -0.32; Si(s) 0.85 -1.17 -0.25; Si(s) 2.31 1.63 0.08"}}, "run_times": ["a search for a fragment's poses with the learned potential PET-MAD (93 atoms): 218 s on 16 vCPUs (AMD EPYC).", "a search for a step's saddles with the learned potential PET-MAD (93 atoms): 1,185 s on 16 vCPUs (AMD EPYC).", "rev-vdW-DF2 search for a saddle and its ends in our DFT code, with the learned potential PET-MAD choosing the steps (93 atoms): 586 s on 16 vCPUs (AMD EPYC).", "rev-vdW-DF2 relaxation of a slab in our DFT code (90 atoms): 40 s on 16 vCPUs (AMD EPYC).", "rev-vdW-DF2 single point on a slab in our DFT code, with a search for lower electronic states, 3 runs (90 to 93 atoms): 17 to 337 s each on 16 vCPUs (AMD EPYC).", "r²SCAN+rVV10 single point on a slab in our DFT code, with a search for lower electronic states, 2 runs (90 to 93 atoms): 106 to 167 s each on 16 vCPUs (AMD EPYC).", "optB88-vdW single point on a slab in our DFT code, with a search for lower electronic states, 2 runs (90 to 93 atoms): 37 to 67 s each on 16 vCPUs (AMD EPYC).", "RPBE single point on a slab in our DFT code, with a search for lower electronic states, 2 runs (90 to 93 atoms): 27 to 54 s each on 16 vCPUs (AMD EPYC).", "searches for saddles and their ends with a learned potential, and not DFT (93 atoms): 30 s on one shared H100.", "rev-vdW-DF2 force constants of an adsorbate by finite differences in our DFT code (93 atoms): 303 s on 16 vCPUs (AMD EPYC)."]}